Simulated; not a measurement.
{"formula": "Sc12Cr5C15", "space_group": "P-62m", "property": "orbital make-up of the electronic states", "method": {"name": "r²SCAN, with Löwdin's projections of the states", "program": "our DFT code", "known_error": "In our tests on 61 crystals, our DFT code and VASP agreed within 0.05 eV on a centre and 1 point on a share nine times in ten, but another choice of orbitals often changes a share by 10 to 60% of itself, and typically moves a centre by 0.1 eV, or by 0.3 for an early metal's d and 0.7 for a metal's p."}, "notes": ["Our DFT code projects the states on free atoms' orbitals, made orthogonal by Löwdin's method, and our own script averages over energy, so counts and shares are approximate.", "A shell's centre is the mean energy of the middle 80% of its filled states, over all its element's atoms, and its marks are the means around their 10% and 90% points. Its count includes its share of the bonds, so a formally empty shell has one too.", "Energies are from the Fermi level, and states are counted down to −17 eV. A shell may have gaps between its marks, so its centre is a mean and needn't be a level. Weight in a distant band can pull a mark far out, and the centre too.", "Densities of states are of both spins, and are converged to about 5%, except beside narrow peaks and in dips. Those at the Fermi level are averaged over about 0.1 eV, so beside a steep edge they take in its tail.", "The rest of the states lies in shells that aren't named, such as most elements' outer s, or in no orbital, as between the atoms. Most metals' empty p shells aren't projected on, so their neighbours' counts and shares take in part of that weight.", "The d shell of Sc is wide enough to take in part of the neighbours' states, so its weight in the filled states and at the Fermi level can be too high.", "The remaining notes are on the crystal's structure and ground state.", "r²SCAN puts the magnetic metals Cr, Fe and Co too low in energy beside many of their compounds, so one that has been made can seem unstable, most of all where that element is among its competing phases.", "r²SCAN can give a metal moments that are too large, or that the real one lacks, and can choose the wrong order."], "caution": "The crystal's structure or ground state is in some doubt; see the notes after the results.", "values": {"filled_shells": {"Sc 3d": {"electrons_per_atom": 1.7, "centre_eV": -2.72, "lower_mark_eV": null, "upper_mark_eV": -0.6}, "Cr 3d": {"electrons_per_atom": 5.1, "centre_eV": -2.41, "lower_mark_eV": -6.1, "upper_mark_eV": -0.6}, "C 2p": {"electrons_per_atom": 3.3, "centre_eV": -3.53, "lower_mark_eV": -6.4, "upper_mark_eV": -1.4}}, "states_at_the_fermi_level_per_eV_per_atom": 0.26, "mean_states_per_eV_per_atom_in_ranges_from_the_fermi_level": {"−1.5 to 0 eV": 0.46, "−0.3 to 0 eV": 0.27, "0 to 0.3 eV": 0.35, "0 to 1.5 eV": 0.45}, "shares_at_the_fermi_level_percent": {"Sc 3d": 44, "Cr 3d": 27, "C 2p": 21, "the rest": 8}, "states_at_the_fermi_level_per_eV_per_atom_of_its_element": {"Sc 3d": 0.3, "Cr 3d": 0.44, "C 2p": 0.11}}, "structure": {"cell": {"a": 10.076, "c": 4.693}, "sites": [["Sc", "3f", 0.213, 0, 0], ["Sc", "3f", 0.5654, 0, 0], ["Sc", "6k", 0.1851, 0.4541, 0.5], ["Cr", "2c", "1/3", "2/3", 0], ["Cr", "3g", 0.8527, 0, 0.5], ["C", "3g", 0.2141, 0, 0.5], ["C", "3g", 0.5368, 0, 0.5], ["C", "3g", 0.6691, 0, 0.5], ["C", "6j", 0.1918, 0.4676, 0]], "relaxed_in": "r²SCAN", "starting_structure": "a guess, made by putting other elements into a known structure and scaling its cell"}, "ground_state": {"method": "r²SCAN", "program": "our DFT code", "energy_above_hull_meV_per_atom": 102, "magnetic_order": "ferromagnetic"}, "notes_on_the_results": {"notes": ["Part of Sc 3d lies far down, among the s bands, which pull its lower mark down to −8.2 eV, so that isn't given as a value.", "Within 1.5 eV of the Fermi level the density of states, per eV and atom and averaged over about 0.1 eV, is highest (0.75) at −0.95 eV. It stays above half of that from −2.08 to −0.43 eV, which reaches beyond those 1.5 eV. Within 1.5 eV of the Fermi level it is lowest (0.23) at −0.30 eV.", "The remaining notes are on the crystal's structure and ground state.", "In its magnetic order, a distortion shifts atoms by up to 0.03 Å, which is averaged out in the structure that is given."]}, "run_times": {"this_property": ["Our DFT code, r²SCAN single point with density of states (32 atoms, 128 k-points, 896-point k-mesh for the density of states, spin-polarised): 14 min on 16 vCPUs (Intel Xeon)."]}}